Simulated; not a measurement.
{"formula": "CuCrHfS4", "space_group": "Cm", "property": "Bader charges", "method": {"name": "r²SCAN, with Bader's analysis of the density", "program": "our DFT code", "known_error": "In our tests on over 100 crystals, our DFT code's and VASP's mean charges of an element differed by 0.01 e in the median, and by about 0.3 e at most, in perchlorates, where our DFT code's match a calculation with all the electrons."}, "notes": ["Sites are numbered by element in the order of the structure's list, and are given only where an element's atoms differ by 0.05 e or more.", "A Bader charge is not an oxidation state: in a salt it's usually smaller, and in an alloy it also counts how the atoms share the space.", "Our own script averages the atoms' charges, and gives any maximum of the density on a bond between two like atoms of a non-metal or metalloid to those atoms.", "The values leave out spin–orbit coupling.", "The remaining notes are on the crystal's structure and ground state.", "r²SCAN can choose the wrong magnetic order, or give one to a crystal that really has none."], "caution": "The crystal's structure or ground state is in some doubt; see the notes after the results.", "values": {"mean_charges_e": {"Cu": 0.59, "Cr": 1.38, "Hf": 2.24, "S": -1.05}, "charges_of_unlike_sites_e": {"S1": -1.09, "S2": -1.07, "S3": -1.05, "S4": -1.01}, "mean_basin_volumes_Å3": {"Cu": 14.2, "Cr": 9.8, "Hf": 12.0, "S": 25.2}}, "structure": {"cell": {"a": 12.552, "b": 3.58, "c": 6.156, "beta": 98.8}, "sites": [["Cu", "2a", 0, 0, 0], ["Cr", "2a", 0.2177, 0, 0.0653], ["Hf", "2a", 0.712, 0, 0.5598], ["S", "2a", 0.0974, 0, 0.7065], ["S", "2a", 0.3253, 0, 0.4253], ["S", "2a", 0.5968, 0, 0.1838], ["S", "2a", 0.8229, 0, -0.0543]], "relaxed_in": "r²SCAN", "starting_structure": "a calculated one from the Materials Project"}, "ground_state": {"method": "r²SCAN", "program": "our DFT code", "energy_above_hull_meV_per_atom": 53, "magnetic_order": "antiferromagnetic"}, "notes_on_the_results": {"notes": ["The remaining notes are on the crystal's structure and ground state.", "The crystal's relaxation moved far from the starting structure.", "The crystal lies 53 meV per atom above another structure of this formula, one from the Materials Project in space group Imma.", "Without a U, the gap in r²SCAN of a compound with moments on an open d shell can be several times too narrow."]}, "run_times": {"this_property": ["Our DFT code, r²SCAN single point with Bader charges (14 atoms, 135 k-points, spin-polarised): 99 s on 16 vCPUs (Intel Xeon)."]}}